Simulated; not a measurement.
{"formula": "Ag4NiF6", "space_group": "P4/mnc", "property": "band gap", "method": {"name": "HSE06, without phonons or spin–orbit coupling", "program": "dft", "known_error": "In our tests on 44 magnetic insulators of 3d metals, HSE06 missed the measured gap, mostly an edge of absorption, by 0.7 eV on average, and was usually too wide."}, "notes": ["Excitations within a partly filled d shell can absorb light far below this gap.", "The remaining notes are on the crystal's structure and ground state.", "r²SCAN+U can choose the wrong magnetic order, or give one to a crystal that really has none."], "caution": "The crystal's structure or ground state is in some doubt; see the notes after the results.", "values": {"band_gap_eV": 2.57, "gap_type": "direct", "valence_top_at": "Γ", "conduction_bottom_at": "Γ", "least_direct_gap_eV": 2.57, "sizes_of_the_largest_moments_within_atomic_spheres_μB": {"Ni": 1.74}}, "structure": {"cell": {"a": 6.529, "c": 7.132}, "sites": [["Ag", "8g", 0.1515, 0.6515, 0.25], ["Ni", "2a", 0, 0, 0], ["F", "4e", 0, 0, 0.2771], ["F", "8h", 0.1019, 0.2927, 0]], "relaxed_in": "r²SCAN+U (U = 2.4 eV on Ni)", "starting_structure": "a calculated one from the Alexandria database"}, "ground_state": {"method": "r²SCAN+U", "program": "dft", "energy_above_hull_meV_per_atom": 51, "band_gap_eV": 1.17, "magnetic_order": "ferromagnetic", "kind_of_order_is_decided_in_this_method": false}, "notes_on_the_results": {"notes": ["Both edges belong to the minority spin.", "The remaining notes are on the crystal's structure and ground state.", "The magnetic order is undecided, since the lowest states are too close to rank with confidence."]}, "run_times": {"this_property": ["HSE06 single point (22 atoms, 32 k-points, spin-polarised): 33 s on 16 vCPUs (AMD EPYC)."]}}